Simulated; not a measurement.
{"formula": "Ca6Sb3As", "space_group": "P2_1/c", "property": "effective masses", "method": {"name": "r²SCAN+rVV10 without spin–orbit coupling or phonons, as the bare bands' conductivity masses, averaged over each edge's carriers at 300 K", "program": "The DFT code and BoltzTraP2 26.3.1", "known_error": "In our tests against HSE06 with spin–orbit coupling, r²SCAN's mean masses were 8% off for the electrons of 12 semiconductors and 13% off for the holes of nine, which were mostly too light."}, "notes": ["A carrier's mass is the harmonic mean over directions.", "The distance to the next band is the least at one k-point, among the states within 0.1 eV of the edge.", "Spin–orbit coupling on its heavy atoms can change the masses markedly.", "The remaining notes are on the crystal's structure and ground state.", "The gap in r²SCAN+rVV10 is typically 20 to 30% too narrow, by our tests."], "values": {"electron_mass_mₑ": 0.97, "electron_masses_by_direction_mₑ": {"along b": 0.9, "at 4° from a": 0.99, "at 4° from the normal to the ab plane": 1.0}, "electron_density_of_states_mass_mₑ": 0.92, "effective_density_of_conduction_states_at_300_K_per_cm3": 2.2e+19, "conduction_bottom_at": "Γ", "distance_to_the_next_conduction_band_eV": 0.16, "hole_mass_mₑ": 0.98, "hole_masses_by_direction_mₑ": {"at 17° from c": 0.52, "along b": 1.3, "at 17° from the normal to the bc plane": 2.7}, "hole_density_of_states_mass_mₑ": 1.1, "effective_density_of_valence_states_at_300_K_per_cm3": 2.7e+19, "valence_top_at": "Γ", "distance_to_the_next_valence_band_eV": 0.07}, "structure": {"cell": {"a": 7.615, "b": 8.109, "c": 13.138, "beta": 124.8}, "sites": [["Ca", "4e", 0.1299, 0.1819, 0.4367], ["Ca", "4e", 0.2421, 0.701, 0.4237], ["Ca", "4e", 0.4003, 0.073, 0.2574], ["Sb", "2a", 0, 0, 0], ["Sb", "4e", 0.2222, 0.0742, 0.7461], ["As", "2d", 0.5, 0, 0.5]], "relaxed_in": "r²SCAN+rVV10", "starting_structure": "a calculated one from the Alexandria database"}, "ground_state": {"method": "r²SCAN+rVV10", "program": "dft", "energy_above_hull_meV_per_atom": 73, "magnetic_order": "none"}, "run_times": {"this_property": ["r²SCAN+rVV10 single point with band energies, 6 runs (20 atoms, 18 k-points): from 15 s (bands at 32 k-points) to 80 s (bands at 265 k-points) on 16 vCPUs, summing to 5.3 min.", "BoltzTraP2, band interpolation and Boltzmann transport (20 atoms, 10 bands, 561 irreducible k-points): 19 s on 4 vCPUs (AMD EPYC).", "Together these used 87 vCPU-minutes."]}}